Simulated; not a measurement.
{"formula": "Au5Zn", "space_group": "Cmmm", "property": "Mössbauer parameters", "of": {"nucleus": "197Au"}, "method": {"name": "r²SCAN", "program": "dft", "known_error": "Those of linear gold(I) were 11 to 38% too small, and those of square-planar gold(III) up to 1.9 mm/s off, most of all where the measured one is near zero."}, "notes": ["Spin–orbit coupling is left out, which can move the gradients at and beside Au. In our tests it moved some heavy elements' by next to nothing, and Bi's in Bi₂Se₃ by over half."], "caution": "The crystal's structure or ground state is in some doubt; see the notes after the results.", "structure": {"cell": {"a": 3.938, "b": 12.327, "c": 4.197}, "sites": [["Au", "2a", 0, 0, 0], ["Au", "4i", 0, 0.3338, 0], ["Au", "4j", 0, 0.158, 0.5], ["Zn", "2c", 0.5, 0, 0.5]], "relaxed_in": "r²SCAN", "starting_structure": "a calculated one from the Alexandria database"}, "values": {"sites": {"Au1": {"isomer_shift_mm_per_s": null, "quadrupole_splitting_mm_per_s": -1.16, "Vzz_1e21_V_per_m2": -10.8, "asymmetry": 0.28, "Vzz_axis": "along b"}, "Au2": {"isomer_shift_mm_per_s": null, "quadrupole_splitting_mm_per_s": -0.55, "Vzz_1e21_V_per_m2": -5.12, "asymmetry": 0.33, "Vzz_axis": "along a"}, "Au3": {"isomer_shift_mm_per_s": null, "quadrupole_splitting_mm_per_s": -0.87, "Vzz_1e21_V_per_m2": -8.21, "asymmetry": 0.08, "Vzz_axis": "along c"}}}, "ground_state": {"method": "r²SCAN", "program": "dft", "energy_above_hull_meV_per_atom": 10, "magnetic_order": "none"}, "notes_on_the_results": {"notes": ["The parameters are for atoms at rest. Velocities are for the γ ray of 77.3 keV. The splitting has the sign of eQVzz, for the ground level's tabulated quadrupole moment Q of +547 mb (Stone, IAEA, INDC(NDS)-0833, 2021). A site's number counts its element's sites in the structure's order.", "At Au1 the isomer shift comes out as +0.12 mm/s.", "At Au2 the isomer shift comes out as −0.30 mm/s.", "At Au3 the isomer shift comes out as −0.09 mm/s.", "By Löwdin's projections in the DFT code, Au1's d orbitals hold 9.77 electrons, and dxy + dx²−y² − (dxz + dyz)/2 − dz² is +0.01, with z along the axis of Vzz; Au2's d orbitals hold 9.77 electrons, and dxy + dx²−y² − (dxz + dyz)/2 − dz² is +0.01, with z along the axis of Vzz; Au3's d orbitals hold 9.79 electrons, and dxy + dx²−y² − (dxz + dyz)/2 − dz² is +0.01, with z along the axis of Vzz. These counts move charge from anions to cations, so they compare only between sites with like neighbours, and to about 0.03 electron. A positive imbalance makes Vzz more positive, but uneven p orbitals, which aren't counted, often outweigh it.", "The isomer shift is against a source in Pt, from the density at the nucleus by a straight line that is fitted to the measured shifts of 12 sites. It misses those by nearly a fifth of their range, so the shift isn't given as a value.", "The remaining notes are on the crystal's structure and ground state.", "Learned potentials relaxed some other structures of this formula and put them higher, and DFT didn't calculate them, so one may still be lower."]}, "run_times": {"this_property": ["r²SCAN single point with electric field gradients (6 atoms, 3,900 k-points): 58 s on 4 vCPUs (Intel Xeon).", "r²SCAN single point with electric field gradients on a coarser k-mesh as a check (6 atoms, 1,920 k-points): 49 s on 4 vCPUs (Intel Xeon).", "r²SCAN single point (6 atoms, 864 k-points): 29 s on 4 vCPUs (AMD EPYC).", "Together these used 9.1 vCPU-minutes."]}}